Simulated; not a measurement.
{"series": "Au adatoms at steps of Re", "what_changes": "the step", "about": "These values are gathered from the members' own records, and the series may have further members that aren't given here. A pair of members is compared in the methods that have both. The methods disagree on it if two put it in opposite orders, each by more than any stated margin, and it's otherwise too close to tell if one is within that margin. Signs are counted likewise. A percentage is null where the mean size is within the margin. Agreement between methods doesn't show that they're right.", "quantities": [{"quantity": "barrier for hopping along the step's foot, in eV", "methods_and_checks": ["Plane-wave PAW in the DFT code. Sites and paths were searched on a learned potential that was corrected to each member's first method, and were converged in every semilocal one, while any hybrid's values are single points. The steps lie only four to six rows apart, and wider terraces weren't tried. That, the slab's thinness and its k-mesh can each move a small value by a large part of itself. A barrier for hopping is the highest saddle on the lowest route that was found from the adatom's lowest site to a copy of it, less that site's energy. Against 5 measured barriers along steps, r²SCAN+rVV10's median error is 35% (0.27 eV), and against 10 measured Ehrlich–Schwoebel barriers it is 0.15 eV (120% of their mean size), with 0.68 eV the worst. PBEsol's are 39% and 136%, and RPBE's 30% and 98%. Always guessing the median measured value would err by 18% and 0.05 eV (44%), so both miss our marks. It was noticed afterwards that one measured descent probably counts from a trap at the step's brink. Counted so, r²SCAN+rVV10's median error falls to 0.10 eV (85%), which still misses. Real steps have kinks, at which descent can be easier."], "members": [{"member": "a B step (with a triangular microfacet) of Re(0001)", "r²SCAN+rVV10": 0.52, "PBEsol": 0.541, "RPBE": 0.426}, {"member": "an A step (with a square microfacet) of Re(0001)", "r²SCAN+rVV10": 0.539, "PBEsol": 0.572, "RPBE": 0.43}], "agreement": {"margin": 0.02, "all methods": {"on_each_member's_sign": {"agree": 2, "disagree": 0}, "on_each_pair's_order": {"agree": 0, "disagree": 0, "too_close_to_tell": 1}}, "PBEsol against r²SCAN+rVV10": {"on_each_member's_sign": {"agree": 2, "disagree": 0}, "on_each_pair's_order": {"agree": 0, "disagree": 0, "too_close_to_tell": 1}, "mean_difference": 0.027, "mean_absolute_difference_as_percent_of_the_mean_size": 5.1, "mean_absolute_difference_in_changes_between_members_as_percent_of_their_mean_size": null}, "RPBE against r²SCAN+rVV10": {"on_each_member's_sign": {"agree": 2, "disagree": 0}, "on_each_pair's_order": {"agree": 0, "disagree": 0, "too_close_to_tell": 1}, "mean_difference": -0.102, "mean_absolute_difference_as_percent_of_the_mean_size": 19.2, "mean_absolute_difference_in_changes_between_members_as_percent_of_their_mean_size": null}}}, {"quantity": "Ehrlich–Schwoebel barrier, by a hop, in eV", "methods_and_checks": ["Plane-wave PAW in the DFT code. Sites and paths were searched on a learned potential that was corrected to each member's first method, and were converged in every semilocal one, while any hybrid's values are single points. The steps lie only four to six rows apart, and wider terraces weren't tried. That, the slab's thinness and its k-mesh can each move a small value by a large part of itself. An Ehrlich–Schwoebel barrier is the descent's saddle less that of the terrace's hop. Against 5 measured barriers along steps, r²SCAN+rVV10's median error is 35% (0.27 eV), and against 10 measured Ehrlich–Schwoebel barriers it is 0.15 eV (120% of their mean size), with 0.68 eV the worst. PBEsol's are 39% and 136%, and RPBE's 30% and 98%. Always guessing the median measured value would err by 18% and 0.05 eV (44%), so both miss our marks. It was noticed afterwards that one measured descent probably counts from a trap at the step's brink. Counted so, r²SCAN+rVV10's median error falls to 0.10 eV (85%), which still misses. Real steps have kinks, at which descent can be easier."], "members": [{"member": "a B step (with a triangular microfacet) of Re(0001)", "r²SCAN+rVV10": -0.111, "PBEsol": -0.06, "RPBE": -0.083}, {"member": "an A step (with a square microfacet) of Re(0001)", "r²SCAN+rVV10": -0.106, "PBEsol": -0.076, "RPBE": -0.195}], "agreement": {"margin": 0.02, "all methods": {"on_each_member's_sign": {"agree": 2, "disagree": 0}, "on_each_pair's_order": {"agree": 0, "disagree": 0, "too_close_to_tell": 1}}, "PBEsol against r²SCAN+rVV10": {"on_each_member's_sign": {"agree": 2, "disagree": 0}, "on_each_pair's_order": {"agree": 0, "disagree": 0, "too_close_to_tell": 1}, "mean_difference": 0.0405, "mean_absolute_difference_as_percent_of_the_mean_size": 37.3, "mean_absolute_difference_in_changes_between_members_as_percent_of_their_mean_size": null}, "RPBE against r²SCAN+rVV10": {"on_each_member's_sign": {"agree": 2, "disagree": 0}, "on_each_pair's_order": {"agree": 0, "disagree": 0, "too_close_to_tell": 1}, "mean_difference": -0.0305, "mean_absolute_difference_as_percent_of_the_mean_size": 53.9, "mean_absolute_difference_in_changes_between_members_as_percent_of_their_mean_size": null}}}, {"quantity": "energy at the step's foot, from the terrace, in eV", "methods_and_checks": ["Plane-wave PAW in the DFT code. Sites and paths were searched on a learned potential that was corrected to each member's first method, and were converged in every semilocal one, while any hybrid's values are single points. The steps lie only four to six rows apart, and wider terraces weren't tried. That, the slab's thinness and its k-mesh can each move a small value by a large part of itself. It is negative where the step's foot binds the adatom more strongly than the terrace does. It wasn't checked against measurements."], "members": [{"member": "a B step (with a triangular microfacet) of Re(0001)", "r²SCAN+rVV10": -0.455, "PBEsol": -0.497, "RPBE": -0.251}, {"member": "an A step (with a square microfacet) of Re(0001)", "r²SCAN+rVV10": -0.715, "PBEsol": -0.755, "RPBE": -0.488}], "agreement": {"margin": 0.02, "all methods": {"on_each_member's_sign": {"agree": 2, "disagree": 0}, "on_each_pair's_order": {"agree": 1, "disagree": 0}}, "PBEsol against r²SCAN+rVV10": {"on_each_member's_sign": {"agree": 2, "disagree": 0}, "on_each_pair's_order": {"agree": 1, "disagree": 0}, "mean_difference": -0.041, "mean_absolute_difference_as_percent_of_the_mean_size": 7.0, "mean_absolute_difference_in_changes_between_members_as_percent_of_their_mean_size": 0.8}, "RPBE against r²SCAN+rVV10": {"on_each_member's_sign": {"agree": 2, "disagree": 0}, "on_each_pair's_order": {"agree": 1, "disagree": 0}, "mean_difference": 0.215, "mean_absolute_difference_as_percent_of_the_mean_size": 36.8, "mean_absolute_difference_in_changes_between_members_as_percent_of_their_mean_size": 8.8}}}, {"quantity": "adsorption energy at the step's foot, in eV", "methods_and_checks": ["Plane-wave PAW in the DFT code. Sites and paths were searched on a learned potential that was corrected to each member's first method, and were converged in every semilocal one, while any hybrid's values are single points. The steps lie only four to six rows apart, and wider terraces weren't tried. That, the slab's thinness and its k-mesh can each move a small value by a large part of itself. An adsorption energy is from the clean slab and the free atom, and is negative where the atom binds. Against 26 measured adsorption energies of metal atoms, nearly all on metals, r²SCAN+rVV10's median error is 26% (0.53 eV; always guessing the measured median gives 15%), and it binds too strongly in 21. That misses our mark of 10%."], "members": [{"member": "a B step (with a triangular microfacet) of Re(0001)", "r²SCAN+rVV10": -4.296, "PBEsol": -4.284, "RPBE": -3.111}, {"member": "an A step (with a square microfacet) of Re(0001)", "r²SCAN+rVV10": -4.578, "PBEsol": -4.559, "RPBE": -3.366}], "agreement": {"margin": 0.02, "all methods": {"on_each_member's_sign": {"agree": 2, "disagree": 0}, "on_each_pair's_order": {"agree": 1, "disagree": 0}}, "PBEsol against r²SCAN+rVV10": {"on_each_member's_sign": {"agree": 2, "disagree": 0}, "on_each_pair's_order": {"agree": 1, "disagree": 0}, "mean_difference": 0.0155, "mean_absolute_difference_as_percent_of_the_mean_size": 0.3, "mean_absolute_difference_in_changes_between_members_as_percent_of_their_mean_size": 2.5}, "RPBE against r²SCAN+rVV10": {"on_each_member's_sign": {"agree": 2, "disagree": 0}, "on_each_pair's_order": {"agree": 1, "disagree": 0}, "mean_difference": 1.2, "mean_absolute_difference_as_percent_of_the_mean_size": 27.0, "mean_absolute_difference_in_changes_between_members_as_percent_of_their_mean_size": 9.6}}}]}